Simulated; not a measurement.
{"formula": "LaAsSe", "space_group": "P2_1/m", "property": "electric field gradients and quadrupole couplings", "method": {"name": "r²SCAN+rVV10", "program": "dft", "known_error": "These runs use's own PAW data, which differ from the ground state's."}, "notes": ["The gradients are for atoms at rest. Vzz is the tensor's principal value of largest size. A coupling is the size of eQVzz/h, for the isotope's tabulated quadrupole moment Q (Stone, IAEA, INDC(NDS)-0833, 2021)."], "caution": "Some of these results are doubtful; see the notes after them.", "values": {"sites": {"La": {"Vzz_1e21_V_per_m2": 4.34, "asymmetry": 0.8, "isotope": "139La", "quadrupole_coupling_size_MHz": 21.6, "highest_NQR_line_MHz": 4.32}, "As": {"Vzz_1e21_V_per_m2": -33.5, "asymmetry": 0.3, "Vzz_axis": "along c", "isotope": "75As", "quadrupole_coupling_size_MHz": 252, "highest_NQR_line_MHz": 128}, "Se": {"Vzz_1e21_V_per_m2": -2.87, "asymmetry": 0.77}}}, "structure": {"cell": {"a": 4.176, "b": 4.039, "c": 9.06, "beta": 91.11}, "sites": [["La", "2e", 0.2377, 0.25, 0.2826], ["As", "2e", 0.6913, 0.25, 0.0063], ["Se", "2e", 0.2553, 0.25, 0.6283]], "relaxed_in": "r²SCAN+rVV10", "starting_structure": "a calculated one, made by putting other elements into a structure from the Materials Project or the Crystallography Open Database and relaxing it with the learned potential PET-OMat"}, "ground_state": {"method": "r²SCAN+rVV10", "program": "dft", "energy_above_hull_meV_per_atom": 13, "magnetic_order": "none"}, "notes_on_the_results": {"notes": ["By Löwdin's projections in the DFT code, As's p orbital along the axis of Vzz holds 1.46 electrons, and the two across it 0.98 each on average. These counts move charge from anions to cations, so they compare only between sites with like neighbours, and to about 0.03 electron. In our tests such counts followed large changes of a gradient, but not always those of about 10%.", "At La and Se, a coarser mesh of k-points may change the gradient by up to a quarter, or by 0.04 × 10²¹ V/m² where it is small.", "The remaining notes are on the crystal's structure and ground state.", "The crystal lies 13 meV per atom above another structure of this formula, one built by analogy with a form of CeAsSe, in space group Pnma."]}, "run_times": {"this_property": ["r²SCAN+rVV10 single point with electric field gradients (6 atoms, 2,600 k-points): 5.5 min on 4 vCPUs (Intel Xeon).", "r²SCAN+rVV10 single point with electric field gradients on a coarser k-mesh as a check (6 atoms, 1,210 k-points): 1.8 min on 4 vCPUs (Intel Xeon).", "r²SCAN+rVV10 single point (6 atoms, 252 k-points): 21 s on 4 vCPUs (AMD EPYC).", "Together these used 30 vCPU-minutes."]}}